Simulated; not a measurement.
{"formula": "Sc4Ta2C3S3", "space_group": "C2/c", "property": "Bader charges", "method": {"name": "r²SCAN, with Bader's analysis of the density", "program": "our DFT code", "known_error": "In our tests on over 100 crystals, our DFT code's and VASP's mean charges of an element differed by 0.01 e in the median, and by about 0.3 e at most, in perchlorates, where our DFT code's match a calculation with all the electrons."}, "notes": ["A Bader charge is not an oxidation state: in a salt it's usually smaller, and in an alloy it also counts how the atoms share the space.", "Our own script averages the atoms' charges, and gives any maximum of the density on a bond between two like atoms of a non-metal or metalloid to those atoms.", "Electrons between the atoms, as in an electride, count as an atom's unless the density has a maximum there.", "The values leave out spin–orbit coupling."], "values": {"mean_charges_e": {"Sc": 1.69, "Ta": 1.8, "C": -2.09, "S": -1.37}, "mean_basin_volumes_Å3": {"Sc": 9.6, "Ta": 12.8, "C": 15.1, "S": 21.3}}, "structure": {"cell": {"a": 10.067, "b": 5.832, "c": 12.268, "beta": 105.96}, "sites": [["Sc", "8f", 0.1182, 0.0749, 0.1047], ["Sc", "8f", 0.2108, 0.0886, 0.3951], ["Ta", "8f", 0.0565, 0.413, 0.9085], ["C", "4c", 0.25, 0.25, 0], ["C", "8f", 0.0791, 0.2628, 0.4998], ["S", "4e", 0, 0.903, 0.25], ["S", "8f", 0.1606, 0.4233, 0.2496]], "relaxed_in": "r²SCAN", "starting_structure": "a calculated one from the Open Quantum Materials Database"}, "ground_state": {"method": "r²SCAN", "program": "our DFT code", "energy_above_hull_meV_per_atom": 92, "magnetic_order": "none"}, "run_times": {"this_property": ["Our DFT code, r²SCAN single point with Bader charges (24 atoms, 288 k-points): 15 s on 16 vCPUs (AMD EPYC)."]}}